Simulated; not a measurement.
{"formula": "Mg2SiSe4", "space_group": "Pnma", "property": "surface energy and band edges", "of": {"face": "(1 2 1)", "termination": "Se, with 2 Se at 0.57 Å beneath it as cut"}, "method": {"name": "r²SCAN on a slab, with HSE06 for the band edges that are marked so", "program": "dft", "known_error": "In our tests on ten faces, ionisation energies were on average 0.4 eV off in HSE06 and 0.8 in r²SCAN, and up to 1.1 and 1.7 too low (MgO), and seven faces' affinities 0.3 and 0.4 eV off on average, and up to 0.9 and 1.2; the surface energy is untested."}, "notes": ["The band edges are the crystal's own, and leave out the face's states in the gap.", "The cut isn't flat, but goes round some atoms.", "The cut breaks 9.8 Mg–Se (2.69 to 2.76 Å) and 1.0 Si–Se (2.29 Å) bonds per nm², for the two new faces together.", "The slab is bare and stoichiometric. A learned potential (PET-OMat) chose its cut and starting positions, from which r²SCAN relaxed it, with its middle held. A reconstruction may have been missed.", "The remaining notes are on the crystal's structure and ground state.", "The gap in r²SCAN is typically 20 to 30% too narrow, by our tests."], "values": {"surface_energy_J_per_m2": 0.43, "ionisation_energy_eV": 6.37, "electron_affinity_eV": 3.74, "ionisation_energy_hse06_eV": 6.69, "electron_affinity_hse06_eV": 3.62, "gap_at_face_eV": 2.22, "filled_surface_states_above_valence_top_eV": 0.27, "empty_surface_states_below_conduction_bottom_eV": 0.13, "tensile_surface_stress_averaged_over_directions_N_per_m": 0.6, "outer_atoms_move_out_from_slab_middle_A": {"Se": -0.15}}, "structure": {"cell": {"a": 13.405, "b": 7.831, "c": 6.254}, "sites": [["Mg", "4a", 0, 0, 0], ["Mg", "4c", 0.2318, 0.25, 0.4939], ["Si", "4c", 0.4111, 0.25, 0.9045], ["Se", "4c", 0.0677, 0.25, 0.7431], ["Se", "4c", 0.4076, 0.25, 0.2646], ["Se", "8d", 0.1673, 0.5212, 0.2491]], "relaxed_in": "r²SCAN", "starting_structure": "a calculated one from the Materials Project", "slab": {"atoms": 168, "thickness_A": 19.3, "surface_cell": {"a": 14.76, "b": 14.79, "gamma": 69.0}}}, "ground_state": {"method": "r²SCAN", "program": "dft", "energy_above_hull_meV_per_atom": 0, "magnetic_order": "none"}, "run_times": {"this_property": ["The learned potential PET-OMat, first guess at the structure, which DFT may not use (28 atoms): 10 s on 4 vCPUs (AMD EPYC).", "The learned potential PET-OMat, screening and relaxations of candidate slabs, 4 runs (at most 128 atoms): from 98 s (1 face) to 7.4 min (13 faces) on 16 vCPUs (AMD EPYC), summing to 13 min.", "r²SCAN relaxation in a fixed cell, 6 runs (cell with vacuum): from 19 s (28 atoms, 9 k-points, 4 steps) to 4.6 min (168 atoms, 4 k-points, 6 steps) on 16 vCPUs (AMD EPYC), summing to 12 min.", "r²SCAN single point, 6 runs (28 atoms): from 26 s (20 k-points) to 47 s (12 k-points, cell with vacuum) on 4 vCPUs (AMD EPYC), summing to 3.5 min.", "r²SCAN single point, 12 runs: from 28 s (84 atoms, 2 k-points, cell with vacuum) to 10 min (140 atoms, 24 k-points, cell with vacuum) on 16 vCPUs (AMD EPYC), summing to 34 min.", "r²SCAN single point with band energies, 3 runs (cell with vacuum): from 78 s (56 atoms, 12 k-points, bands at 16 k-points) to 7.6 min (168 atoms, 4 k-points, bands at 14 k-points) on 16 vCPUs (AMD EPYC), summing to 16 min.", "r²SCAN single point with band energies (28 atoms, 18 k-points, bands at 1 k-point): 23 s on 4 vCPUs (AMD EPYC).", "HSE06 single point (28 atoms, 18 k-points): 25 s on 32 vCPUs (AMD EPYC).", "HSE06 single point, 3 runs (cell with vacuum): from 35 s (28 atoms, 4 k-points) to 2.6 min (112 atoms, 1 k-point) on 16 vCPUs (AMD EPYC), summing to 5.6 min.", "Together these used 22 vCPU-hours.", "These runs were for 5 cuts of its faces together."]}}